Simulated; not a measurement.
{"subject": "Diffusion of one Bi adatom on monolayer WSe₂", "series": ["Adatoms on monolayer WSe₂, in which the adatom changes", "Bi adatoms on free-standing monolayers, in which the monolayer changes"], "substrate": "The cell has W₁₆Se₃₂ and one adatom, in 13.20 × 13.20 Å at 60°, and is 18.8 Å high. The sheet is free-standing, with no atom held, and its unstrained r²SCAN+rVV10 lattice constant is 3.299 Å. The clean slab was relaxed in each semilocal method, also from one random shake, which found nothing lower by over 0.02 eV.", "method": {"r²SCAN+rVV10": "Plane-wave PAW in the DFT code, with a cutoff of 450 eV (the middle of a smooth one), 2 × 2 k-points centred on Γ, Gaussian smearing of 0.01 eV extrapolated to zero, and a dipole correction. Spin is collinear, with a free moment. Each site and saddle is converged to 0.03 eV/Å on DFT's own forces, and each saddle's DFT curvature along its path is negative or nearly zero, unless a doubt says otherwise. Forces had an SCF tolerance of 1e-6 eV an atom, which is looser than the default. Each energy had the default, and the program's search for lower electronic states.", "rev-vdW-DF2": "Converged in the same way at its own lattice constant (+0.2%), with a cutoff of 420 eV. Its points began at r²SCAN+rVV10's, and it had no search of its own for other sites or paths.", "PBEsol": "Converged in the same way at its own lattice constant (-0.9%), with a cutoff of 420 eV. Its points began at r²SCAN+rVV10's, and it had no search of its own for other sites or paths.", "HSE06+D3(BJ)": "Single points on r²SCAN+rVV10's structures, at 420 eV, with the search for lower electronic states. D3 has its published weights, under which its coefficients can jump along a path, so the barriers are HSE06's without it. Only each route's highest saddle was repeated.", "search": "The learned potential PET-MAD-S v1.6.0 and then PET-OMat-S v1.0.0, corrected to this case's 36 r²SCAN+rVV10 points, proposed the structures. From 6 unlike places it found 3 sites and traced 2 paths between sites. Exchange with the surface's atoms isn't covered. Every energy here is DFT's, but which sites a saddle joins, and the stability of each point in other directions, rest on that corrected potential.", "left_out": "The energies have no zero-point or thermal part, and no spin–orbit coupling. The cell is neutral, and the surface has no defects but those named."}, "known_errors": ["Against 87 measured barriers on flat faces, mostly of metals, r²SCAN+rVV10's median error is 26% (0.08 eV), more often too high than too low, which misses our mark of 20%. Between cases that share an adatom or a substrate and differ by over 0.1 eV, it has the right order in 169 of 186 pairs, with a mean error of 47% of the mean difference. The measurements have errors too, and those of different laboratories sometimes differ severalfold. Only 9 of them aren't on metals (Ge(001), Si(001), TiO2(110), graphene), and there the median error is 31% (0.09 eV), or 26% in PBEsol.", "Against 26 measured adsorption energies of metal atoms, nearly all on metals, r²SCAN+rVV10's median error is 26% (0.53 eV; always guessing the measured median gives 15%), and it binds too strongly in 21. That misses our mark of 10%.", "A harder search from other starts, begun on another potential, was made for 10 random cases of this sort. It changed 1 of 8 barriers by over 0.03 eV (+0.03 eV), and 1 more had a value in only one of the searches. Rearranged structures are only met by chance, and it met one over 0.1 eV below the usual search's lowest in none of those cases. In one its lowest site was 0.4 eV (15%) higher.", "In 5 random cases on sheets, a wider cell changed barriers by a mean of 0.01 eV (2% of their mean size) and at most 0.02 eV, and adsorption energies by a mean of 0.03 eV (1% of their mean size) and at most 0.08 eV. In 1 case the larger cell gave no barrier."], "meanings": "An adsorption energy is from the clean slab and the free atom, and is negative where the atom binds. A barrier for hopping is the highest saddle on the lowest route that was found from the adatom's lowest site to a copy of it, less that site's energy. A structure counts as rearranged, and not as a site, if an atom of the slab has left its place, or if the adatom lies over 2 Å below where it would touch the slab from above (by covalent radii).", "energies_eV": {"barrier for hopping, in the easiest direction": {"r²SCAN+rVV10": 0.016, "rev-vdW-DF2": 0.023, "PBEsol": 0.039, "HSE06": 0.005}, "adsorption energy": {"r²SCAN+rVV10": -0.29, "rev-vdW-DF2": -0.339, "PBEsol": -0.26, "HSE06+D3(BJ)": -0.554}}, "agreement_between_methods": ["The barrier for hopping spans 0.034 eV among these 4 methods, or 164% of their mean size.", "The adsorption energy spans 0.294 eV among these 4 methods, or 81% of their mean size.", "They agree on the sign of each energy that more than one of them gives."], "rates_per_second": {"about": "At 25, 100, 250 and 400 °C, for crossing one copy of that saddle from the site that its barrier counts from, by transition-state theory with no tunnelling or recrossing. Every method takes r²SCAN+rVV10's prefactors, which treat the adatom alone, on a held slab, as a quantum harmonic oscillator. The prefactors haven't been checked against measurements, and an error of 0.1 eV in a barrier changes a rate 49-fold at 25 °C and 5.6-fold at 400 °C.", "hopping, in the easiest direction": {"prefactor": "3.0e11, 3.0e11, 3.0e11, 3.0e11 (from vibrations of 0.3, 0.4 and 0.8 THz at the site, and 0.4 and 0.8 THz across the saddle)", "note": "The barrier is under 3 kT from 25 °C in r²SCAN+rVV10, rev-vdW-DF2, PBEsol and HSE06. The motion is then no longer by separate hops, and the rate is only a scale.", "r²SCAN+rVV10": "1.6e11, 1.8e11, 2.1e11, 2.3e11", "rev-vdW-DF2": "1.2e11, 1.5e11, 1.8e11, 2.0e11", "PBEsol": "6.6e10, 9.0e10, 1.3e11, 1.5e11", "HSE06": "2.5e11, 2.6e11, 2.7e11, 2.8e11", "fastest_over_slowest": "3.8, 2.9, 2.1, 1.8"}}, "routes_in_r²SCAN+rVV10": {"barrier for hopping, in the easiest direction": "Routes of this height span the whole plane. On the corrected potential one of them has 4 moves, of 1.3, 0.7, 0.6 and 1.3 Å, and advances by (-1.7, -2.9) Å."}, "sites_and_saddles_in_r²SCAN+rVV10": {"lowest site": {"place": "a hexagon's centre", "nearest_neighbours_A": "1 Se at 3.66, 1 Se at 3.67, 1 Se at 3.68", "height_over_the_clean_slab's_outermost_atom_A": 3.13, "most_displaced_atom_of_the_slab": "W, by 0.01 Å", "adatom's_Bader_charge_e": 0.08, "adatom's_Hirshfeld_moment_muB": 2.65, "cell's_moment_muB": 3.0, "highest_filled_and_lowest_empty_level_at_the_sampled_k_points_from_the_vacuum_eV": {"r²SCAN+rVV10": [-5.13, -3.54], "HSE06+D3(BJ)": [-5.3, -3.38]}, "atoms_around_the_adatom_A": "Bi 0.00 0.00 0.00; Se -1.64 -0.93 -3.13; Se 1.67 -0.93 -3.13; Se 0.02 1.93 -3.13; Se 0.02 -3.78 -3.13; Se -3.28 1.93 -3.13; Se 3.31 1.93 -3.13"}, "saddle of the hop": {"energy_over_the_lowest_site_eV": 0.016, "place": "0.9 Å from the site above W", "nearest_neighbours_A": "1 Se at 3.63, 1 Se at 3.65, 1 Se at 4.27, 1 Se at 4.35", "height_over_the_clean_slab's_outermost_atom_A": 3.23, "most_displaced_atom_of_the_slab": "Se, by 0.01 Å", "adatom's_Bader_charge_e": 0.07, "adatom's_Hirshfeld_moment_muB": 2.69, "cell's_moment_muB": 3.0, "highest_filled_and_lowest_empty_level_at_the_sampled_k_points_from_the_vacuum_eV": {"r²SCAN+rVV10": [-5.17, -3.51], "HSE06+D3(BJ)": [-5.35, -3.34]}, "adatom's_rough_share_of_the_motion_along_the_path": 0.98, "atoms_around_the_adatom_A": "Bi 0.00 0.00 0.00; Se -1.63 0.06 -3.24; Se 1.68 0.06 -3.24; Se 0.03 -2.79 -3.23; Se 0.02 2.92 -3.23; W 0.02 -0.89 -4.90"}, "other site 1": {"energy_over_the_lowest_site_eV": 0.011, "place": "the site above W", "nearest_neighbours_A": "1 Se at 3.76, 1 Se at 3.77, 1 Se at 3.78", "height_over_the_clean_slab's_outermost_atom_A": 3.25, "most_displaced_atom_of_the_slab": "Se, by 0.00 Å", "adatom's_Bader_charge_e": 0.07, "adatom's_Hirshfeld_moment_muB": 2.7, "cell's_moment_muB": 3.0, "highest_filled_and_lowest_empty_level_at_the_sampled_k_points_from_the_vacuum_eV": {"r²SCAN+rVV10": [-5.24, -3.5]}, "atoms_around_the_adatom_A": "Bi 0.00 0.00 0.00; Se 0.00 -1.88 -3.25; Se 1.65 0.98 -3.25; Se -1.66 0.98 -3.25; W -0.01 0.02 -4.91; Se 3.29 -1.88 -3.25; Se -3.30 -1.88 -3.25; Se -0.01 3.83 -3.25"}}, "clean_surface": {"band_edges_on_a_Γ_centred_3x3_mesh_from_the_vacuum_eV": {"r²SCAN+rVV10": [-5.35, -3.64], "HSE06+D3(BJ)": [-5.48, -3.44]}, "the_same_at_the_k_points_of_the_adatom's_runs,_which_can_miss_the_edges": {"r²SCAN+rVV10": [-5.51, -3.41], "HSE06+D3(BJ)": [-5.66, -3.18]}}, "free_atom": {"moment_muB": {"r²SCAN+rVV10": 3.0, "rev-vdW-DF2": 3.0, "PBEsol": 3.0, "HSE06+D3(BJ)": 3.0}}, "run_times": ["r²SCAN+rVV10 scan of a sheet's lattice constant in the DFT code (3 atoms): 15 s on 8 vCPUs (AMD EPYC).", "r²SCAN+rVV10 relaxation of a clean slab (48 atoms): 190 s on 16 vCPUs (AMD EPYC).", "search for sites and paths on the learned potential PET-MAD-S v1.6.0 (49 atoms): 40 s on 8 vCPUs (AMD EPYC).", "r²SCAN+rVV10 single points that steer the search in the DFT code, 5 runs (49 atoms): 116 to 808 s each on 16 vCPUs (AMD EPYC 9755, Intel Xeon, Intel Xeon Platinum 8488C).", "search for sites and paths on the learned potential PET-OMat-S v1.0.0, corrected to the DFT points so far, 5 runs (49 atoms): 91 to 242 s each on 8 vCPUs (AMD EPYC).", "r²SCAN+rVV10 points that settle a minimum, and its search for lower states, in the DFT code, 3 runs (49 atoms): 315 to 952 s each on 16 vCPUs (AMD EPYC, Intel Xeon).", "r²SCAN+rVV10 points that settle a saddle, and its search for lower states, in the DFT code, 3 runs (49 atoms): 355 to 3,166 s each on 16 vCPUs (AMD EPYC, Intel Xeon).", "r²SCAN+rVV10 single point of a clean slab, with the search for lower states, in the DFT code (48 atoms): 168 s on 16 vCPUs (AMD EPYC).", "r²SCAN+rVV10 states of a free atom in the DFT code (1 atoms): 44 s on 8 vCPUs (AMD EPYC).", "r²SCAN+rVV10 single point of a clean slab, for its band edges, in the DFT code (48 atoms): 8 s on one H200.", "r²SCAN+rVV10 single points for the adatom's vibrations in the DFT code, 2 runs (49 atoms): 268 to 497 s each on 16 vCPUs (Intel Xeon).", "rev-vdW-DF2 scan of a sheet's lattice constant in the DFT code (3 atoms): 22 s on 8 vCPUs (AMD EPYC).", "rev-vdW-DF2 relaxation of a clean slab, 2 runs (48 atoms): 28 to 226 s each on 16 vCPUs (Intel Xeon).", "rev-vdW-DF2 single point of a clean slab, with the search for lower states, in the DFT code (48 atoms): 161 s on 16 vCPUs (Intel Xeon).", "rev-vdW-DF2 states of a free atom in the DFT code (1 atoms): 22 s on 8 vCPUs (AMD EPYC).", "rev-vdW-DF2 points that settle a minimum, and its search for lower states, in the DFT code, 3 runs (49 atoms): 224 to 435 s each on 16 vCPUs (AMD EPYC, Intel Xeon).", "rev-vdW-DF2 points that settle a saddle, and its search for lower states, in the DFT code, 2 runs (49 atoms): 236 to 259 s each on 16 vCPUs (Intel Xeon).", "PBEsol scan of a sheet's lattice constant in the DFT code (3 atoms): 18 s on 8 vCPUs (AMD EPYC).", "PBEsol relaxation of a clean slab, 2 runs (48 atoms): 20 to 72 s each on 16 vCPUs (AMD EPYC, Intel Xeon).", "PBEsol single point of a clean slab, with the search for lower states, in the DFT code (48 atoms): 121 s on 16 vCPUs (Intel Xeon).", "PBEsol states of a free atom in the DFT code (1 atoms): 13 s on 8 vCPUs (AMD EPYC).", "PBEsol points that settle a minimum, and its search for lower states, in the DFT code, 3 runs (49 atoms): 152 to 358 s each on 16 vCPUs (AMD EPYC, Intel Xeon).", "PBEsol points that settle a saddle, and its search for lower states, in the DFT code, 2 runs (49 atoms): 393 to 798 s each on 16 vCPUs (Intel Xeon).", "HSE06+D3(BJ) single point of a clean slab, with the search for lower states, in the DFT code (48 atoms): 1,375 s on 32 vCPUs (AMD EPYC 9755).", "HSE06+D3(BJ) states of a free atom in the DFT code (1 atoms): 27 s on 8 vCPUs (AMD EPYC).", "HSE06+D3(BJ) single point of a clean slab, for its band edges, in the DFT code (48 atoms): 103 s on 32 vCPUs (AMD EPYC 9755).", "HSE06+D3(BJ) single points, with the search for lower states, in the DFT code (49 atoms): 88 s on one H100."]}